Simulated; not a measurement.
{"material": "amorphous Zn₀.₉Ge₀.₁O₁.₁ on GaN", "family": "amorphous insulators on GaN and silicon carbide", "design": {"channel": "GaN", "host": "Zn", "guest": "Ge", "share": 0.1, "nitrogen": 0}, "what": "one cell of amorphous Zn₀.₉Ge₀.₁O₁.₁", "formula": "Zn58Ge7O72", "method": "Quenched from the melt with the learned potential PET-MAD, which also gave the vibrations, and relaxed with its cell in r²SCAN (our DFT code). The gap with vibrations is from one snapshot, so its difference from the gap at rest is noisy. A gap is at Γ. It passes over one filled level for every 20 anions, and up to as many empty ones that are spread over fewer than ten atoms. The optical permittivity is from r²SCAN in VASP.", "check_against_measurements": {"summary": "Barriers for holes were compared with 18 photoemission values from three groups, mostly of simple oxides on GaN. A change of insulator within one group's values was 0.63 eV off, against 1.03 eV for predicting no change, but among the metal oxides alone it was hardly better than predicting no change. Barriers for electrons failed the same check (1.6 eV off, no better than no change), and oxynitrides, the interface's own dipole and the other properties are unchecked.", "properties": {"barrier for holes": {"bar": "missed, with an error in a change of 0.63 eV, where 0.5 was allowed and predicting no change gives 1.03", "least_change_taken_as_resolved": "0.65 eV"}}, "failed": {"barrier for electrons": "an error in a change of 1.63 eV, against a bar of 0.50 and 1.60 for predicting no change"}}, "known_limit": "Against 12 measured cases on GaN and SiC, ten of this method's conduction edges were within about 0.8 eV, as often high as low. MgO's was about 3 eV too low, and that of an oxide of Al and Ti 1.5 eV too high. So a change in the barrier for electrons between insulators was no better than predicting none.", "caveats": ["By our own rule, a cell is partly crystallised if its cations' strongest Bragg peak is over half a perfect crystal's. Glassy ones have 0.15 to 0.4 of it, and some lie between.", "The hybrid's gaps of these glasses can miss those of real films by about 2 eV either way. Silica's is 9.9 eV against a measured 8.9 (Afanas'ev and Stesmans, 2000), and MgO's barriers on GaN are 2.3 eV for holes and 0.1 for electrons, against a measured 1.2 and 2.8 (Supardan and colleagues, 2019)."], "quench_ps": 15.0, "partly_crystallised": false, "density_g_cm3": 5.071, "optical_permittivity_zz": 3.803, "gap_ev": {"r2scan": 1.583, "hse06": 2.831, "dielectric_dependent_pbe0": 3.683, "dielectric_dependent_pbe0_with_vibrations": 3.447}, "cations": {"Ge": {"anions_around": 4.143, "median_bond_angstrom": 1.767}, "Zn": {"anions_around": 3.948, "median_bond_angstrom": 1.983}}, "largest_force_left_ev_angstrom": 0.062, "structure_from_learned_potential": {"lattice_angstrom": [[12.159, 0.0, 0.0], [0.0, 12.159, 0.0], [0.0, 0.0, 12.159]], "sites_fractional": [["Zn", 0.4442, 0.8867, 0.8912], ["Zn", 0.2382, 0.0143, 0.0046], ["Ge", 0.5419, 0.0494, 0.7196], ["O", 0.9515, 0.4293, 0.8252], ["Zn", 0.189, 0.6428, 0.0036], ["Ge", 0.3209, 0.2862, 0.3902], ["Zn", 0.6741, 0.5902, 0.0827], ["O", 0.4037, 0.4802, 0.1119], ["O", 0.1049, 0.0805, 0.9355], ["O", 0.0412, 0.338, 0.5753], ["Zn", 0.1358, 0.4214, 0.1354], ["O", 0.7907, 0.4222, 0.3616], ["O", 0.5502, 0.9591, 0.9921], ["O", 0.3117, 0.9677, 0.5835], ["Zn", 0.479, 0.0267, 0.1218], ["Zn", 0.3602, 0.6515, 0.8192], ["O", 0.6625, 0.9423, 0.6235], ["Zn", 0.2031, 0.0735, 0.529], ["Zn", 0.972, 0.4598, 0.6614], ["O", 0.878, 0.8027, 0.6904], ["Zn", 0.7942, 0.2617, 0.4056], ["Ge", 0.6781, 0.9821, 0.9269], ["O", 0.0861, 0.5196, 0.0108], ["Zn", 0.9414, 0.2528, 0.1761], ["O", 0.9597, 0.1968, 0.7654], ["Zn", 0.583, 0.8613, 0.5054], ["Zn", 0.7906, 0.8007, 0.3361], ["Ge", 0.3347, 0.5833, 0.1869], ["O", 0.4769, 0.7531, 0.5423], ["Zn", 0.776, 0.0138, 0.5534], ["O", 0.2733, 0.5472, 0.8988], ["O", 0.8616, 0.5546, 0.6134], ["O", 0.2873, 0.9316, 0.8791], ["O", 0.6261, 0.2662, 0.4428], ["Zn", 0.5062, 0.2684, 0.5481], ["O", 0.3994, 0.3362, 0.6369], ["O", 0.651, 0.5355, 0.9292], ["O", 0.2123, 0.5243, 0.2334], ["Zn", 0.4474, 0.3862, 0.2327], ["Zn", 0.4604, 0.1952, 0.9298], ["O", 0.7718, 0.0636, 0.0038], ["Zn", 0.5637, 0.6583, 0.3236], ["O", 0.0995, 0.09, 0.4128], ["Zn", 0.1306, 0.2403, 0.9529], ["O", 0.7192, 0.8564, 0.8804], ["O", 0.9324, 0.8918, 0.0052], ["Zn", 0.1764, 0.6626, 0.6208], ["Zn", 0.5925, 0.9005, 0.2659], ["O", 0.9433, 0.2586, 0.3495], ["O", 0.2707, 0.7454, 0.7229], ["Zn", 0.0525, 0.8033, 0.3829], ["Zn", 0.4264, 0.0377, 0.4965], ["O", 0.603, 0.089, 0.2143], ["O", 0.9443, 0.7066, 0.1082], ["O", 0.9486, 0.0927, 0.1638], ["Zn", 0.7224, 0.84, 0.7262], ["Zn", 0.0632, 0.07, 0.7819], ["Zn", 0.0665, 0.2439, 0.4441], ["O", 0.5801, 0.2597, 0.0183], ["Ge", 0.956, 0.7521, 0.9691], ["Zn", 0.0973, 0.2682, 0.6995], ["Zn", 0.9564, 0.5471, 0.1049], ["O", 0.3392, 0.1722, 0.4758], ["Zn", 0.5906, 0.6561, 0.8404], ["O", 0.9109, 0.7255, 0.3803], ["O", 0.565, 0.5571, 0.4571], ["O", 0.8768, 0.6569, 0.8904], ["Ge", 0.9886, 0.8653, 0.628], ["O", 0.6422, 0.7855, 0.3752], ["O", 0.3766, 0.1114, 0.0346], ["Zn", 0.5769, 0.4017, 0.9491], ["O", 0.402, 0.6355, 0.3038], ["O", 0.8028, 0.5019, 0.0836], ["Zn", 0.9621, 0.0528, 0.0092], ["Ge", 0.9134, 0.2931, 0.8636], ["O", 0.0699, 0.7737, 0.5503], ["Zn", 0.4404, 0.4386, 0.7415], ["Zn", 0.1699, 0.6113, 0.3642], ["O", 0.4232, 0.1297, 0.7859], ["O", 0.0415, 0.5323, 0.4272], ["O", 0.5862, 0.6784, 0.1634], ["Zn", 0.7781, 0.0646, 0.1785], ["O", 0.4186, 0.3942, 0.4004], ["O", 0.5372, 0.9822, 0.4034], ["O", 0.1879, 0.3194, 0.8222], ["O", 0.6782, 0.685, 0.712], ["Zn", 0.0853, 0.0329, 0.2414], ["Zn", 0.8389, 0.6521, 0.7322], ["Zn", 0.7363, 0.2203, 0.9999], ["O", 0.7873, 0.0964, 0.4201], ["O", 0.7741, 0.3236, 0.8875], ["O", 0.4696, 0.7314, 0.9192], ["O", 0.0747, 0.923, 0.73], ["Zn", 0.3221, 0.4161, 0.9784], ["Zn", 0.6229, 0.1137, 0.3814], ["O", 0.2552, 0.5785, 0.5028], ["O", 0.3642, 0.2495, 0.2557], ["Zn", 0.2797, 0.1822, 0.1437], ["Zn", 0.9093, 0.8614, 0.1658], ["Zn", 0.3721, 0.8239, 0.6273], ["Zn", 0.4007, 0.5512, 0.4543], ["O", 0.9308, 0.9759, 0.5535], ["O", 0.1935, 0.7649, 0.3265], ["Zn", 0.3143, 0.2482, 0.7365], ["Zn", 0.6286, 0.4251, 0.3952], ["Zn", 0.3053, 0.0175, 0.7416], ["O", 0.9869, 0.4098, 0.1916], ["O", 0.6036, 0.3937, 0.231], ["O", 0.7745, 0.2426, 0.1609], ["Zn", 0.8172, 0.4989, 0.9174], ["O", 0.4739, 0.9219, 0.737], ["Zn", 0.4754, 0.7539, 0.0782], ["O", 0.3078, 0.7001, 0.1042], ["Zn", 0.9162, 0.6188, 0.4876], ["Zn", 0.9423, 0.0406, 0.4013], ["O", 0.9703, 0.2521, 0.9904], ["Zn", 0.1275, 0.4831, 0.8445], ["Zn", 0.5703, 0.637, 0.6018], ["Zn", 0.7685, 0.4037, 0.2029], ["O", 0.5386, 0.1166, 0.5938], ["O", 0.7579, 0.9088, 0.2204], ["Zn", 0.6051, 0.2425, 0.1788], ["O", 0.4796, 0.5832, 0.7323], ["O", 0.2244, 0.3118, 0.0609], ["Zn", 0.9566, 0.4265, 0.3493], ["O", 0.1918, 0.1323, 0.6853], ["Zn", 0.1739, 0.8319, 0.8192], ["O", 0.1174, 0.5293, 0.6878], ["Zn", 0.3161, 0.815, 0.2532], ["O", 0.0954, 0.7473, 0.9255], ["O", 0.6454, 0.078, 0.8171], ["O", 0.1905, 0.3393, 0.408], ["O", 0.987, 0.9209, 0.2972], ["O", 0.2124, 0.0384, 0.1595], ["O", 0.4461, 0.8765, 0.1888], ["O", 0.4368, 0.3579, 0.8811], ["Zn", 0.1532, 0.4535, 0.5287]]}, "structure_after_r2scan": {"lattice_angstrom": [[12.077, -0.17, -0.039], [-0.17, 12.242, -0.249], [-0.039, -0.249, 12.085]], "sites_fractional": [["Zn", 0.4405, 0.8871, 0.8896], ["Zn", 0.2354, 0.0162, 0.0046], ["Ge", 0.5448, 0.0459, 0.7196], ["O", 0.952, 0.4252, 0.821], ["Zn", 0.1896, 0.644, 0.0022], ["Ge", 0.3286, 0.2868, 0.3938], ["Zn", 0.6768, 0.5953, 0.0818], ["O", 0.4058, 0.4813, 0.1104], ["O", 0.1016, 0.0799, 0.9341], ["O", 0.0412, 0.3351, 0.5752], ["Zn", 0.1329, 0.4228, 0.1324], ["O", 0.7932, 0.4232, 0.3651], ["O", 0.5484, 0.9598, 0.9957], ["O", 0.3111, 0.9671, 0.5776], ["Zn", 0.4766, 0.0283, 0.1272], ["Zn", 0.3554, 0.652, 0.8129], ["O", 0.6616, 0.9437, 0.63], ["Zn", 0.2045, 0.073, 0.5265], ["Zn", 0.9697, 0.4581, 0.6567], ["O", 0.878, 0.8001, 0.6976], ["Zn", 0.7982, 0.266, 0.4088], ["Ge", 0.6764, 0.9806, 0.9296], ["O", 0.0858, 0.52, 0.0109], ["Zn", 0.9406, 0.2545, 0.1741], ["O", 0.9581, 0.1921, 0.7604], ["Zn", 0.5803, 0.8614, 0.5057], ["Zn", 0.7956, 0.802, 0.3333], ["Ge", 0.337, 0.5843, 0.1864], ["O", 0.4739, 0.7502, 0.5394], ["Zn", 0.7725, 0.0212, 0.5599], ["O", 0.2742, 0.547, 0.8969], ["O", 0.8611, 0.5511, 0.609], ["O", 0.2852, 0.9338, 0.8775], ["O", 0.6297, 0.2679, 0.4471], ["Zn", 0.5143, 0.2652, 0.5571], ["O", 0.4021, 0.3313, 0.6386], ["O", 0.6473, 0.5351, 0.9268], ["O", 0.2147, 0.5246, 0.2341], ["Zn", 0.4466, 0.3923, 0.2331], ["Zn", 0.4605, 0.192, 0.932], ["O", 0.7744, 0.065, 0.0052], ["Zn", 0.5691, 0.6588, 0.323], ["O", 0.0949, 0.0883, 0.4147], ["Zn", 0.1289, 0.2392, 0.9514], ["O", 0.7154, 0.8548, 0.882], ["O", 0.9311, 0.8883, 0.0015], ["Zn", 0.17, 0.6617, 0.6199], ["Zn", 0.5949, 0.8954, 0.2661], ["O", 0.9455, 0.2642, 0.3458], ["O", 0.2686, 0.7472, 0.7213], ["Zn", 0.0498, 0.797, 0.3727], ["Zn", 0.4279, 0.0385, 0.494], ["O", 0.6056, 0.0938, 0.2177], ["O", 0.9452, 0.7085, 0.1064], ["O", 0.9475, 0.0936, 0.1645], ["Zn", 0.7231, 0.8398, 0.7257], ["Zn", 0.0621, 0.0699, 0.7784], ["Zn", 0.0674, 0.2423, 0.4404], ["O", 0.5803, 0.2625, 0.0199], ["Ge", 0.9553, 0.7486, 0.9668], ["Zn", 0.0981, 0.2664, 0.6965], ["Zn", 0.9564, 0.5498, 0.1066], ["O", 0.3424, 0.1695, 0.471], ["Zn", 0.5881, 0.6559, 0.8417], ["O", 0.9086, 0.7154, 0.3709], ["O", 0.5717, 0.5622, 0.4543], ["O", 0.873, 0.6508, 0.8882], ["Ge", 0.9847, 0.8607, 0.6263], ["O", 0.6478, 0.7888, 0.3778], ["O", 0.3777, 0.1115, 0.0384], ["Zn", 0.5735, 0.402, 0.955], ["O", 0.4056, 0.639, 0.3052], ["O", 0.8001, 0.5035, 0.0836], ["Zn", 0.96, 0.0499, 0.0083], ["Ge", 0.9131, 0.2909, 0.8599], ["O", 0.0597, 0.7637, 0.5474], ["Zn", 0.44, 0.4392, 0.746], ["Zn", 0.1756, 0.6116, 0.3687], ["O", 0.4256, 0.1272, 0.785], ["O", 0.0467, 0.5339, 0.4325], ["O", 0.5891, 0.6857, 0.1621], ["Zn", 0.7763, 0.0671, 0.1787], ["O", 0.4229, 0.4001, 0.4041], ["O", 0.5411, 0.9806, 0.4046], ["O", 0.1882, 0.3191, 0.8235], ["O", 0.6766, 0.6853, 0.7132], ["Zn", 0.0815, 0.0366, 0.2441], ["Zn", 0.8349, 0.6489, 0.7295], ["Zn", 0.7359, 0.2213, 0.9986], ["O", 0.7915, 0.1017, 0.4299], ["O", 0.7733, 0.3203, 0.884], ["O", 0.467, 0.7346, 0.917], ["O", 0.0768, 0.9225, 0.7259], ["Zn", 0.3178, 0.4164, 0.9745], ["Zn", 0.626, 0.1141, 0.3841], ["O", 0.2593, 0.5801, 0.5064], ["O", 0.3704, 0.251, 0.2566], ["Zn", 0.2781, 0.1867, 0.1438], ["Zn", 0.9044, 0.8633, 0.1609], ["Zn", 0.3681, 0.8239, 0.6225], ["Zn", 0.4053, 0.5593, 0.4563], ["O", 0.9234, 0.9653, 0.5529], ["O", 0.1959, 0.7644, 0.3305], ["Zn", 0.3183, 0.2462, 0.7409], ["Zn", 0.6296, 0.4254, 0.3996], ["Zn", 0.3041, 0.0159, 0.7396], ["O", 0.9838, 0.4145, 0.1898], ["O", 0.6038, 0.3967, 0.2334], ["O", 0.7747, 0.2468, 0.1597], ["Zn", 0.8131, 0.4941, 0.9156], ["O", 0.4705, 0.9206, 0.7352], ["Zn", 0.4772, 0.7568, 0.0762], ["O", 0.3095, 0.6989, 0.1066], ["Zn", 0.9204, 0.6219, 0.488], ["Zn", 0.9377, 0.0317, 0.4051], ["O", 0.9687, 0.2535, 0.9877], ["Zn", 0.1253, 0.4814, 0.843], ["Zn", 0.5692, 0.6397, 0.601], ["Zn", 0.7698, 0.4086, 0.2043], ["O", 0.5457, 0.1159, 0.597], ["O", 0.7572, 0.9113, 0.2213], ["Zn", 0.6053, 0.2448, 0.1818], ["O", 0.4756, 0.5832, 0.7281], ["O", 0.2238, 0.3125, 0.0626], ["Zn", 0.9598, 0.4287, 0.3504], ["O", 0.1928, 0.1318, 0.6848], ["Zn", 0.1693, 0.8319, 0.8179], ["O", 0.1172, 0.5287, 0.6879], ["Zn", 0.3179, 0.8131, 0.2546], ["O", 0.0955, 0.7441, 0.9234], ["O", 0.6463, 0.0756, 0.8231], ["O", 0.1968, 0.3359, 0.412], ["O", 0.9855, 0.9174, 0.2959], ["O", 0.2077, 0.0436, 0.1594], ["O", 0.446, 0.879, 0.1903], ["O", 0.4338, 0.3545, 0.8808], ["Zn", 0.1572, 0.4523, 0.5304]]}, "run_times": ["r²SCAN and HSE06 on the channel's crystal in our DFT code (4 atoms): 11 s on 16 vCPUs (Intel Xeon).", "melt, quench and vibrations of the glass with PET-MAD, 6 runs (137 atoms): 3,555 to 3,923 s each on 4 vCPUs (AMD EPYC).", "r²SCAN relaxation of the glass in our DFT code, 6 runs (137 atoms): 162 to 1,329 s each on 16 vCPUs (AMD EPYC, Intel Xeon).", "levels of the glass in our DFT code, once with HSE06 and twice with dielectric-dependent PBE0, 6 runs (137 atoms): 705 to 1,399 s each on 16 vCPUs (AMD EPYC, Intel Xeon).", "melt and quench of the insulator on the channel with PET-MAD, 10 runs (322 atoms): 790 to 1,720 s each on 16 vCPUs (AMD EPYC, Intel Xeon).", "r²SCAN relaxation of the stack in our DFT code, 10 runs (412 atoms): 434 to 1,582 s each on 16 vCPUs (Intel Xeon)."]}